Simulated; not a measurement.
{"formula": "C16H14N4O2", "space_group": "P-1", "property": "effective masses", "method": {"name": "r²SCAN+rVV10 without spin–orbit coupling or phonons, as the bare bands' conductivity masses, averaged over each edge's carriers at 300 K", "program": "The DFT code and BoltzTraP2 26.3.1"}, "notes": ["A carrier's mass is the harmonic mean over directions.", "The distance to the next band is the least at one k-point, among the states within 0.1 eV of the edge.", "A density-of-states mass gives the effective density of states at 300 K, and can lie under the conductivity mass where a band isn't parabolic.", "Values are capped at 50 mₑ. A heavier mass is only rough, and the interpolation's noise can make it far too light.", "Coordinates of k are in the reciprocal axes of the conventional cell."], "caution": "Some of these results are doubtful; see the notes after them.", "structure": {"cell": {"a": 7.733, "b": 9.515, "c": 10.647, "alpha": 92.34, "beta": 107.26, "gamma": 113.95}, "sites": [["C", "2i", 0.0061, 0.3098, 0.1169], ["C", "2i", 0.0578, 0.3887, 0.3831], ["C", "2i", 0.1257, 0.6426, 0.7143], ["C", "2i", 0.1522, 0.685, 0.8486], ["C", "2i", 0.1718, 0.097, 0.869], ["C", "2i", 0.1769, 0.0453, 0.7475], ["C", "2i", 0.1889, 0.3411, 0.216], ["C", "2i", 0.2151, 0.3804, 0.3507], ["C", "2i", 0.2106, 0.7898, 0.3565], ["C", "2i", 0.2442, 0.7466, 0.2434], ["C", "2i", 0.2575, 0.1582, 0.6747], ["C", "2i", 0.2693, 0.9475, 0.3994], ["C", "2i", 0.3071, 0.3549, 0.8462], ["C", "2i", 0.3213, 0.3152, 0.7241], ["C", "2i", 0.3626, 0.0568, 0.3286], ["C", "2i", 0.3902, 1.0026, 0.2169], ["H", "2i", -0.0122, 0.2804, 0.0132], ["H", "2i", 0.0788, 0.4185, 0.4877], ["H", "2i", 0.116, 0.0137, 0.9308], ["H", "2i", 0.1255, 0.9223, 0.7115], ["H", "2i", 0.1397, 0.7034, 0.4106], ["H", "2i", 0.1984, 0.6243, 0.2063], ["H", "2i", 0.2502, 0.6396, 0.6889], ["H", "2i", 0.3001, 0.3033, 0.085], ["H", "2i", 0.3388, 0.7702, 0.0303], ["H", "2i", 0.3552, 0.4005, 0.4275], ["H", "2i", 0.3562, 0.4762, 0.8885], ["H", "2i", 0.3872, 0.4048, 0.6707], ["H", "2i", 0.4097, 0.1802, 0.3588], ["H", "2i", 0.4613, 0.0836, 0.1585], ["O", "2i", 0.333, 0.7214, 0.9424], ["O", "2i", 0.3424, 0.3345, 0.185], ["N", "2i", 0.2283, 0.9825, 0.5146], ["N", "2i", 0.2367, 0.2482, 0.9186], ["N", "2i", 0.2924, 0.1257, 0.556], ["N", "2i", 0.3316, 0.8503, 0.1743]], "relaxed_in": "r²SCAN+rVV10", "starting_structure": "a measured one from the Crystallography Open Database"}, "values": {"electron_mass_mₑ": 26, "electron_masses_by_direction_mₑ": {"at 6° from b": 10, "at 20° from a": "over 50", "at 7° from the normal to the ab plane": "over 50"}, "electron_density_of_states_mass_mₑ": 11, "effective_density_of_conduction_states_at_300_K_per_cm3": 9.2e+20, "conduction_bottom_at": "zone-boundary point k = (0, 0.5, −0.5)", "distance_to_the_next_conduction_band_eV": 0.12, "hole_mass_mₑ": 29, "hole_masses_by_direction_mₑ": {"at 12° from b": 15, "at 21° from [111]": 31, "at 15° from [10−1]": "over 50"}, "hole_density_of_states_mass_mₑ": 13, "effective_density_of_valence_states_at_300_K_per_cm3": 1.2e+21, "valence_top_at": "zone-boundary point k = (−0.5, 0.5, 0.5)", "distance_to_the_next_valence_band_eV": 0.01}, "ground_state": {"method": "r²SCAN+rVV10", "program": "dft", "energy_above_hull_meV_per_atom": 262, "magnetic_order": "none"}, "notes_on_the_results": {"notes": ["Electrons, whose edge lies at the zone-boundary point k = (0, 0.5, −0.5): 10.5 mₑ at 6° from b, 86 at 20° from a and 140 at 7° from the normal to the ab plane, with a harmonic mean of 26.3. Their density-of-states mass, with all bands and valleys, is 11.0 mₑ. At the edge's own wavevector, the next band lies 0.20 eV higher. Among the states within 0.1 eV of the edge, that vertical distance falls to about 0.12 eV.", "Holes, whose edge lies at the zone-boundary point k = (−0.5, 0.5, 0.5): 15.4 mₑ at 12° from b, 30.6 at 21° from [111] and 200 at 15° from [10−1], with a harmonic mean of 29.2. Their density-of-states mass, with all bands and valleys, is 13.3 mₑ. At the edge's own wavevector, the next band lies 0.08 eV lower. Among the states within 0.1 eV of the edge, that vertical distance falls to about 0.01 eV.", "The gap of these bands, 1.27 eV, is well under HSE06's with spin–orbit coupling, 2.14, so their edges may be other states than the real ones, or have other shapes.", "The remaining notes are on the crystal's structure and ground state.", "Its volume ends 9% smaller than in the measured structure from which it began. The calculation leaves out thermal and zero-point expansion.", "In our tests on crystals of molecules, so narrow a gap in r²SCAN+rVV10 was typically 25 to 40% narrower than HSE06's, which may itself be too narrow."], "on_the_method": {"known_error": "We have no test on crystals of molecules or on bands as narrow as its electrons' and holes', whose masses depend strongly on the functional, and whose real carriers often hop as small polarons."}}, "run_times": {"this_property": ["r²SCAN+rVV10 single point with band energies, 4 runs (72 atoms, 18 k-points): from 27 s (bands at 50 k-points) to 92 s (bands at 320 k-points) on 16 vCPUs (Intel Xeon), summing to 3.8 min.", "BoltzTraP2, band interpolation and Boltzmann transport (72 atoms, 5 bands, 96 irreducible k-points): 2 s on 4 vCPUs (AMD EPYC).", "Together these used 61 vCPU-minutes."]}}